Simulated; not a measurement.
{"formula": "Nd2Cu2O5", "space_group": "Pbam", "property": "band gap", "method": {"name": "HSE06, without phonons or spin–orbit coupling", "program": "our DFT code", "known_error": "In our tests on nine magnetic oxides of copper, HSE06's gap was always wider than the measured one, by 1.4 eV on average."}, "notes": ["Whether the gap is direct is judged in the zone of the magnetic cell, which is twice as large as the crystal's primitive cell and folds its bands.", "Real 4f levels can lie within the gap, and absorb light below it.", "Excitations within a partly filled d shell can absorb light far below this gap.", "The remaining notes are on the crystal's structure and ground state.", "Nd is calculated as trivalent, with its 4f electrons held in the core, so their moment and levels are left out. Its PAW file is pslibrary's, regenerated with an added f projector that was set by agreement with VASP.", "r²SCAN can choose the wrong magnetic order, or give one to a crystal that really has none."], "structure": {"cell": {"a": 5.667, "b": 10.08, "c": 3.769}, "sites": [["Nd", "4g", 0.1504, 0.1491, 0], ["Cu", "4h", 0.1902, 0.4053, 0.5], ["O", "2b", 0, 0, 0.5], ["O", "4g", 0.2231, 0.3998, 0], ["O", "4h", 0.0857, 0.7067, 0.5]], "relaxed_in": "r²SCAN", "starting_structure": "a calculated one from the Materials Project"}, "values": {"band_gap_eV": 3.21, "gap_type": "indirect", "least_direct_gap_eV": 3.35, "sizes_of_the_largest_moments_within_atomic_spheres_μB": {"Cu": 0.68}}, "ground_state": {"method": "r²SCAN", "program": "our DFT code", "energy_above_hull_meV_per_atom": 31, "band_gap_eV": 0.92, "magnetic_order_without_4f_moments": "antiferromagnetic"}, "notes_on_the_results": {"notes": ["The remaining notes are on the crystal's structure and ground state.", "Another structure of this formula, one from Alexandria in space group C2/m, lies 5 meV per atom below the crystal."]}, "run_times": {"this_property": ["Our DFT code, HSE06 single point with band energies (36 atoms, 16 k-points, bands at 7 k-points, spin-polarised): 19 min on 16 vCPUs (AMD EPYC)."]}}